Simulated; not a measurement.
{"formula": "InAsTe3", "space_group": "P2_1/m", "property": "relaxed structure and formation energy", "method": {"name": "r²SCAN+rVV10", "program": "dft", "known_error": "On layered crystals in our tests, it missed measured formation enthalpies by 0.08 eV per atom and volumes by 1.9% on average. Its competing phases and elements may have used one too. Put on one zero, their energies agreed within 0.13 meV per atom in nine of ten, but about one magnetic run in fifty ended in another state."}, "notes": ["A learned potential took the relaxation's first steps, and DFT finished it. No distortion of lower symmetry was looked for, except any that an order of spins or orbitals brings, so the crystal may be unstable against one.", "The hull is built from a list of measured and predicted phases of these elements, in the same method. Most of those were relaxed by a learned potential and then loosely by DFT, which in a few left the potential's cell as it was.", "A label such as Te1 counts that element's sites, in the structure's order.", "The formation energy is relative to fcc In, grey As and trigonal Te.", "Our list of phases has no other structure of this formula, so none was compared."], "caution": "Some of these results are doubtful; see the notes after them.", "structure": {"cell": {"a": 7.06, "b": 4.163, "c": 10.237, "beta": 90.63}, "sites": [["In", "2e", 0.086, 0.25, 0.3245], ["As", "2e", 0.4047, 0.25, 0.702], ["Te", "2e", 0.0841, 0.25, 0.8425], ["Te", "2e", 0.4321, 0.25, 0.1567], ["Te", "2e", 0.7456, 0.25, 0.4979]], "relaxed_in": "r²SCAN+rVV10", "before_relaxation": {"source": "a calculated one from the Alexandria database", "space_group": "P2_1/m", "cell": {"a": 7.13, "b": 4.234, "c": 10.334, "beta": 90.13}, "sites": [["In", "2e", 0.0891, 0.25, 0.3198], ["As", "2e", 0.4026, 0.25, 0.695], ["Te", "2e", 0.0828, 0.25, 0.8417], ["Te", "2e", 0.4421, 0.25, 0.1605], ["Te", "2e", 0.7459, 0.25, 0.498]]}}, "values": {"formation_energy_eV_per_atom": -0.193, "energy_above_hull_meV_per_atom": 25, "cohesive_energy_eV_per_atom": 2.84, "band_gap_eV": 0.0, "states_at_fermi_level_per_eV_per_atom": 0.02, "unenhanced_sommerfeld_coefficient_mJ_per_K2_per_mol_of_atoms": 0.05, "density_g_per_cm3": 6.32, "volume_Å3_per_atom": 30.09, "magnetic_order": "none", "formation_energy_with_spin_orbit_eV_per_atom": -0.19, "band_gap_with_spin_orbit_eV": 0.0, "states_at_fermi_level_with_spin_orbit_per_eV_per_atom": null, "dimensions_of_bonding": 2, "is_polar": false, "nearest_neighbours_Å": {"As–Te": 2.7, "In–Te": 2.94}, "neighbours": {"In": "6 Te (2 at 2.94 and 4 at 3.00 Å) [InTe₆ octahedron]", "As": "6 Te at 2.70 to 3.20 Å", "Te1": "1 As at 2.70 Å and 2 In at 2.94 Å", "Te2": "2 As at 2.78 Å and 1 In at 3.00 Å", "Te3": "3 In at 3.00 Å and 3 As (2 at 3.10 and 1 at 3.20 Å)"}, "lowest_mixture_of_other_formulas": [{"formula": "In2Te5", "space_group": "I4/m", "share_of_atoms": 0.7, "formation_energy_eV_per_atom": -0.309, "structure_is_by_analogy": true}, {"formula": "As2Te3", "space_group": "C2/m", "share_of_atoms": 0.167, "formation_energy_eV_per_atom": -0.007, "structure_is_from": "the Materials Project"}, {"formula": "As", "share_of_atoms": 0.133}], "energy_above_that_mixture_meV_per_atom": 25}, "notes_on_the_results": {"notes": ["The values with spin–orbit coupling rest on a further run, with no atom moved. All the others leave it out. The states vary steeply with energy near the Fermi level, so their average can be far from the density at that level itself.", "The states at the Fermi level are averaged over about 0.1 eV. The mesh of k-points doesn't resolve so few, so they and the Sommerfeld coefficient are only rough.", "Through its 1 As, Te1 shares corners with 5 Te (Te–As–Te 94 to 172°). Through its 2 As, Te2 shares an edge with 1 Te, and corners with 8 Te (Te–As–Te 92 to 170°). Through its 3 As, Te3 shares edges with 3 Te, and corners with 9 Te (Te–As–Te 84 to 172°). That count leaves out In.", "The strongest bonds, judged by their lengths, form layers, and the shortest contact between those is Te–Te at 3.95 Å.", "No moments survive from a start with parallel spins.", "It has no gap, as the valence and conduction bands overlap, by at least 0.09 eV.", "With spin–orbit coupling it has no gap, as the valence and conduction bands overlap by at least 0.08 eV. Without it there is none, as they overlap by at least 0.09 eV. The two overlaps come from different k-points, so a change in them needn't all be the coupling's.", "Its bands, in r²SCAN+rVV10, touch or overlap only slightly, and that functional can close a real gap."]}, "run_times": {"relaxation_and_ground_state": ["The learned potential PET-MAD, first guess at the structure, which DFT may not use (10 atoms): 11 s on 4 vCPUs (AMD EPYC).", "r²SCAN+rVV10 single point, 3 runs (10 atoms, 36 k-points): from 10 s (light settings) to 30 s (spin-polarised) on 4 vCPUs (Intel Xeon), summing to 55 s.", "r²SCAN+rVV10 relaxation, 2 runs (10 atoms): 27 s (126 k-points, 3 steps) and 29 s (60 k-points, 9 steps) on 4 vCPUs.", "r²SCAN+rVV10 single point with band energies, 2 runs (10 atoms, 72 k-points): 11 s (bands at 17 k-points) and 23 s (bands at 151 k-points) on 4 vCPUs (AMD EPYC).", "r²SCAN+rVV10 single point with band energies (10 atoms, 72 k-points, bands at 66 k-points): 11 s on 16 vCPUs (Intel Xeon).", "r²SCAN+rVV10 single point with density of states (10 atoms, 72 k-points, 576-point k-mesh for the density of states): 18 s on 16 vCPUs (AMD EPYC).", "r²SCAN+rVV10+SOC single point with density of states (10 atoms, 72 k-points, 576-point k-mesh for the density of states): 91 s on 16 vCPUs (AMD EPYC).", "r²SCAN+rVV10+SOC single point with band energies (10 atoms, 72 k-points, bands at 12 k-points): 62 s on 4 vCPUs (Intel Xeon 6975P-C).", "Together these used 47 vCPU-minutes."]}}